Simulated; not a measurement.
{"formula": "AlTi3N2", "space_group": "P6_3/mmc", "property": "plasma frequency and Fermi velocity", "method": {"name": "r²SCAN", "program": "The DFT code and BoltzTraP2 26.3.1", "known_error": "In our tests on 28 metals, its plasma frequencies missed the measured ones by 13% in the median and were mostly too high, most of all in the magnets Fe and FeSn, at 1.7 and 2.6 times the measured."}, "notes": ["BoltzTraP2 interpolated the bands from 704 irreducible k-points. The sums over the Fermi surface are at 300 K, without spin–orbit coupling. The plasma frequency is Drude's, unscreened. All electrons are taken to have one mean free path λ, which isn't calculated. Correlations that make electrons heavier are left out."], "structure": {"cell": {"a": 2.981, "c": 18.476}, "sites": [["Al", "2b", 0, 0, 0.25], ["Ti", "2a", 0, 0, 0], ["Ti", "4f", "1/3", "2/3", 0.1294], ["N", "4f", "1/3", "2/3", 0.5673]], "relaxed_in": "r²SCAN", "starting_structure": "a calculated one, made by putting other elements into a structure from the Materials Project or the Crystallography Open Database and relaxing it with the learned potential PET-OMat"}, "values": {"plasma_frequency_eV": 2.69, "rms_fermi_velocity_1e5_m_per_s": 2.59, "resistivity_times_mean_free_path_1e-16_ohm_m2": 19.0, "lowest_plasma_frequency_eV": 2.34, "highest_plasma_frequency_eV": 2.85, "resistivity_times_mean_free_path_along_best_axis_1e-16_ohm_m2": 15.9, "resistivity_times_mean_free_path_along_worst_axis_1e-16_ohm_m2": 31.4}, "ground_state": {"method": "r²SCAN", "program": "dft", "energy_above_hull_meV_per_atom": 15, "magnetic_order": "none"}, "notes_on_the_results": {"notes": ["The plasma frequency is 2.85 eV in the ab plane and 2.34 along c, with a root mean square of 2.69. On their own k-mesh, these sums have 0.49 states per eV and atom at the Fermi level.", "The resistivity times λ is 15.9 × 10⁻¹⁶ Ω m² in the ab plane and 31.4 along c, with a harmonic mean of 19.0."]}, "run_times": {"this_property": ["r²SCAN single point with band energies (12 atoms, 507 k-points, bands at 60 k-points): 13 s on 4 vCPUs (AMD EPYC).", "r²SCAN single point with band energies, 6 runs (12 atoms, 507 k-points): from 9 s (bands at 156 k-points) to 14 s (bands at 704 k-points) on 16 vCPUs (AMD EPYC), summing to 64 s.", "BoltzTraP2, band interpolation and Boltzmann transport, 4 runs (12 atoms): from 4 s (7 bands, 60 irreducible k-points) to 8 s (8 bands, 704 irreducible k-points) on 4 vCPUs (AMD EPYC), summing to 22 s.", "Together these used 19 vCPU-minutes."]}}